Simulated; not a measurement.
{"subject": "InP with Mg on 6.25% of the In sites (1.2×10²¹ cm⁻³)", "series": ["Dopants on 6.25% of the In sites of InP (1.2×10²¹ cm⁻³)", "Mg on In in InP"], "host": {"name": "InP", "space_group": "F-43m", "conventional_vectors_ang": {"a": [5.886, 0.0, 0.0], "b": [0.0, 5.886, 0.0], "c": [0.0, 0.0, 5.886]}, "about": "Its lattice was relaxed beforehand in our DFT code, with r²SCAN+rVV10.", "conduction_edge_at": "Γ", "valence_edge_at": "Γ"}, "cell": {"about": "One neutral dopant in a periodic cell with the undoped lattice, so the dopants form an ordered array, all of them substitutional, with no pairs, clusters or compensating defects. It doesn't show whether so much can be dissolved, or how much of it would be active in a real sample. In particular, one neutral dopant can't form a negative DX centre by taking another's electron.", "formula": "In15P16Mg", "nearest_dopants_apart_ang": 10.2, "vectors_ang": [[-5.886, 5.886, 5.886], [5.886, -5.886, 5.886], [5.886, 5.886, -5.886]]}, "structure": {"method": "r²SCAN in VASP 6.6.1 (our patched build), on a k-mesh of 3×3×3, through Γ, with our own optimiser. PBEsol first relaxed 6 starts with no symmetry in a cell of 64 atoms: the dopant on its site, with its neighbours moved out or in, with a bond broken in either of two ways, and shaken. r²SCAN then relaxed the lowest few there, each with the symmetry that it nearly had, and the best once more with no symmetry and a bond stretched. The lowest, and up to three others that might be lower at this concentration, were then relaxed in this cell. A form with less symmetry is taken only if it's lower by about 0.03 eV. In r²SCAN, a dopant whose valence differs from the replaced atom's began with a moment, and unless one is given lost it, or was lower without it. A hybrid's own relaxation, which wasn't run, might trap a carrier that this leaves free.", "site": "In site, beside 4 P", "point_group": "-43m", "keeps_the_site's_symmetry": true, "dopant's_move_ang": 0.0, "bonds_ang": ["P 2.518", "P 2.518", "P 2.518", "P 2.518"], "the_replaced_atom's_bonds_ang": ["P 2.549", "P 2.549", "P 2.549", "P 2.549"], "atoms_near_the_dopant_ang": ["Mg 0.000 0.000 0.000", "P 1.454 -1.454 -1.454", "P -1.454 1.454 -1.454", "P -1.454 -1.454 1.454", "P 1.454 1.454 1.454", "In -0.026 -2.930 2.930", "In -0.026 2.930 -2.930", "In -2.930 -0.026 2.930", "In 2.930 2.930 0.026", "In 2.930 0.026 2.930", "In -2.930 2.930 -0.026", "In 0.026 2.930 2.930", "In 0.026 -2.930 -2.930", "In 2.930 -0.026 -2.930", "In 2.930 -2.930 -0.026", "In -2.930 0.026 -2.930", "In -2.930 -2.930 0.026"]}, "lattice_strain": {"method": "r²SCAN in VASP 6.6.1 (our patched build): the doped cell's stress, less the undoped cell's and corrected for the plane waves' cutoff and the forces left on its atoms, over the host's stiffness. This is the strain that would free the cell, to first order, averaged over the dopant's orientations. It includes the free carriers' own effect. The bands below are at the undoped lattice, and the gap's further change is the undoped host's under this strain, in r²SCAN.", "known_error": "Against measured lattices, for 17 dopants in Si, Ge, diamond, GaAs, GaSb and two oxides, the median error in the strain over the dopants' density was 0.25 Å³, or 9%, with every sign right, which passed our check. In those oxides, Nb's in SrTiO₃ was 1% too large, and Sn's in In₂O₃ 37% too small. It has no layered host.", "mean_linear_strain_percent": -0.145, "linear_strain_over_the_dopants'_density_ang3": -1.18, "gap's_further_change_eV": 0.025}, "bands": {"method": "Each method is a self-consistent run in VASP 6.6.1 (our patched build) on the structure above, with a Gaussian smearing of 0.08 eV and no spin–orbit coupling. Our own script unfolds its orbitals by projecting them on the host's Bloch states. A doped cell's band edge is where most of the weight of the host's edge state has gone, so the dopant's own states may lie in the gap beyond it. Where the dopant splits degenerate states, an edge or valley is the mean of those that fold onto one k-point of the cell. Changes are from the same cell with no dopant, and an edge's own shift is against the mean potential at the cores of the host's atoms beyond the dopant's neighbours. A share on an atom is that of the weight within all the atoms' spheres. Carriers count as free where over half of their orbital (or 35%, if that gives a whole number of them) lies on the host's few states nearest the edge, or nearly all on its nearest dozen, and the edge itself holds some. Two filled orbitals that share one such state evenly count as one. The plane waves reach 330 eV, with the PAW files In_d_GW, Mg_GW and P_GW. The undoped host's Fermi surface for that many carriers comes from fine k-meshes of its primitive cell, in the same method, at 0 K, and gives the rigid bands' values. The unfolded band's shift and slope at 4 pairs of k-points then give the values with the dopant, and those with the same carriers in a uniform background in its place. Those points lie away from the array's Bragg planes, on HSE06's surface for the nearest of 0.5, 1, 2 or 3 carriers in the cell. An ordered array also slows an orbital just by mixing in the host's states that it folds nearby, as a random alloy wouldn't. So the slope is divided by that which the same mixture of up to 14 of the nearest would have in the rigid bands. The Fermi level and the edges keep the array's repulsion between those states, except among nearly level ones, whose mean is taken. The optical mass is ne²/ε₀ωp², with ωp unscreened, so a measured plasma edge lies lower by about √ε∞. It has no enhancement by phonons. None of these functionals has the carriers' dynamical screening, which narrows a real doped crystal's gap, and only the hybrid has part of their exchange. The absorption edge is the lowest vertical transition that the carriers don't block, whether or not it's allowed, with no excitons or band tails. The band that holds no carriers is taken to shift as its edge does. The array folds host states near the valence edge onto each other, and the dopant's self-consistent potential mixes them. The scattering potential is the root-mean-square matrix element between those that first become nearly level, about 0.25 eV from the edge and 0.76 Å⁻¹ apart, times the cell's volume. Where a second band is nearly level at the same wavevector, the mean includes the element with it too, which may be zero by symmetry. In the Born approximation the rate of scattering between them goes as its square. It isn't a mobility, and says nothing of scattering between other states. It's left out where the dopant mixes them strongly with further levels.", "known_error": "The masses missed our check against measured plasma energies: for 10 pairs of host and dopant, HSE06's median error was 32%, and the meta-GGAs' 19 to 34%. In HSE06, Mo in In₂O₃ got no mass, and counts as a miss. P in Ge was within 1%, Sn in In₂O₃ about 10% too light, C in GaAs 45% too heavy, and Nb in SrTiO₃ 65% too light. Two labs' masses for Al in ZnO themselves differ by a factor of 1.8. The rise of the absorption edge, or of the Fermi level over the valence edge, missed our check: for 10 donors in oxides and GaN, HSE06's was always above the measured one, by a median of 0.24 eV, or 82%, and the meta-GGAs' by 0.23 to 0.29 eV. It had the right order in 39 of the 41 pairs of one lab's samples that differ by over 0.05 eV. The gap's narrowing by carriers missed our check: for Si in β-Ga₂O₃ and Zn in GaAs, HSE06 gave only about 12% of that inferred from measurements, and the meta-GGAs about 5%. In our tests on F in ZnO and Al in Si, a cutoff of 620 eV with finer grids moved the meta-GGAs' change of gap, Fermi level and mass by at most 1%. For Al in 54 atoms of Si, a finer k-mesh moved HSE06's by 3%, 1% and under 1%. The array's shape matters. For 147 dopants in two shapes of cell, scaled to one concentration, r²SCAN's change of gap differed by a median of 0.012 eV (28% of it), and for one in ten by over 0.04 eV, or more than its own size. Between two shapes of cell, for 120 donors and acceptors in r²SCAN, the dopant's effect on the Fermi level differed by a median of 0.006 eV (2% of its depth), and for one in ten by over 0.04 eV (9%). Its effect on the mass differed by under 4% of the mass for nine in ten. ", "HSE06, a screened hybrid": {"k_mesh": "2×2×2, shifted off Γ", "spin": "It was run without spin.", "outcome": "Each dopant gives 1 free hole to the host's valence band, or 1.2×10²¹ cm⁻³.", "undoped_gap_eV": 1.389, "gap_change_eV": 0.085, "conduction_edge": {"shift_eV": 0.155, "weight_kept_percent": 97, "on_the_dopant_percent": 0.6}, "valence_edge": {"shift_eV": 0.07, "weight_kept_percent": 99, "on_the_dopant_percent": 0.5}, "free_holes": {"with_the_dopant": {"fermi_level_below_the_valence_edge_eV": 0.271, "fermi_level_below_the_conduction_edge_eV": 1.744, "absorption_edge's_rise_eV": 0.577, "optical_mass_in_electron_masses": 0.542, "unscreened_plasma_energy_eV": 1.77}, "undoped_in_a_uniform_background": {"gap_change_eV": -0.009, "fermi_level_below_the_valence_edge_eV": 0.289, "absorption_edge's_rise_eV": 0.501, "optical_mass_in_electron_masses": 0.517, "unscreened_plasma_energy_eV": 1.81}, "undoped_with_rigid_bands": {"fermi_level_below_the_valence_edge_eV": 0.284, "absorption_edge's_rise_eV": 0.506, "optical_mass_in_electron_masses": 0.516, "unscreened_plasma_energy_eV": 1.81, "states_at_the_fermi_level_per_eV_cm3": 6.8e+21}}, "band_at_the_fermi_surface": {"slope_over_the_undoped_band's": 0.95, "at_each_pair_of_k_points": [0.95, 0.95, 0.95, 0.95], "with_only_the_seven_nearest_put_down_to_the_array": 0.95, "with_the_array's_own_slowing": 0.94, "weight_kept_percent": 96, "on_the_dopant_percent": 0.7, "mostly_in_its_shell": "p", "on_the_replaced_atom_when_undoped_percent": 1.6}, "scattering_potential_for_holes_eV_ang3": 22.0}, "r²SCAN, a meta-GGA": {"k_mesh": "6×6×6, shifted off Γ", "spin": "It was run without spin.", "outcome": "Each dopant gives 1 free hole to the host's valence band, or 1.2×10²¹ cm⁻³.", "gap_change_eV": 0.116, "conduction_edge": {"shift_eV": 0.166, "weight_kept_percent": 97, "on_the_dopant_percent": 0.5}, "valence_edge": {"shift_eV": 0.05, "weight_kept_percent": 99, "on_the_dopant_percent": 0.5}, "free_holes": {"with_the_dopant": {"fermi_level_below_the_valence_edge_eV": 0.252, "fermi_level_below_the_conduction_edge_eV": 1.444, "absorption_edge's_rise_eV": 0.585, "optical_mass_in_electron_masses": 0.569, "unscreened_plasma_energy_eV": 1.72}, "undoped_in_a_uniform_background": {"gap_change_eV": 0.024, "fermi_level_below_the_valence_edge_eV": 0.271, "absorption_edge's_rise_eV": 0.511, "optical_mass_in_electron_masses": 0.54, "unscreened_plasma_energy_eV": 1.77}, "undoped_with_rigid_bands": {"fermi_level_below_the_valence_edge_eV": 0.273, "absorption_edge's_rise_eV": 0.49, "optical_mass_in_electron_masses": 0.534, "unscreened_plasma_energy_eV": 1.78, "states_at_the_fermi_level_per_eV_cm3": 7.1e+21}, "rigid_bands'_change_with_spin_orbit_coupling": {"fermi_level's_depth_eV": 0.029, "optical_mass_percent": 4}}, "band_at_the_fermi_surface": {"slope_over_the_undoped_band's": 0.94, "at_each_pair_of_k_points": [0.93, 0.93, 0.94, 0.94], "with_only_the_seven_nearest_put_down_to_the_array": 0.94, "with_the_array's_own_slowing": 0.92, "weight_kept_percent": 95, "on_the_dopant_percent": 0.7, "mostly_in_its_shell": "p", "on_the_replaced_atom_when_undoped_percent": 1.7}, "scattering_potential_for_holes_eV_ang3": 23.0}, "TASK, a meta-GGA made for band gaps": {"k_mesh": "6×6×6, shifted off Γ", "spin": "It was run without spin.", "outcome": "Each dopant gives 1 free hole to the host's valence band, or 1.2×10²¹ cm⁻³.", "gap_change_eV": 0.125, "conduction_edge": {"shift_eV": 0.176, "weight_kept_percent": 95, "on_the_dopant_percent": 0.3}, "valence_edge": {"shift_eV": 0.052, "weight_kept_percent": 99, "on_the_dopant_percent": 0.4}, "free_holes": {"with_the_dopant": {"fermi_level_below_the_valence_edge_eV": 0.263, "fermi_level_below_the_conduction_edge_eV": 2.202, "absorption_edge's_rise_eV": 0.589, "optical_mass_in_electron_masses": 0.552, "unscreened_plasma_energy_eV": 1.75}, "undoped_in_a_uniform_background": {"gap_change_eV": 0.029, "fermi_level_below_the_valence_edge_eV": 0.283, "absorption_edge's_rise_eV": 0.514, "optical_mass_in_electron_masses": 0.52, "unscreened_plasma_energy_eV": 1.8}, "undoped_with_rigid_bands": {"fermi_level_below_the_valence_edge_eV": 0.286, "absorption_edge's_rise_eV": 0.488, "optical_mass_in_electron_masses": 0.514, "unscreened_plasma_energy_eV": 1.81, "states_at_the_fermi_level_per_eV_cm3": 6.8e+21}}, "band_at_the_fermi_surface": {"slope_over_the_undoped_band's": 0.93, "at_each_pair_of_k_points": [0.93, 0.93, 0.94, 0.94], "with_only_the_seven_nearest_put_down_to_the_array": 0.93, "with_the_array's_own_slowing": 0.92, "weight_kept_percent": 95, "on_the_dopant_percent": 0.6, "mostly_in_its_shell": "p", "on_the_replaced_atom_when_undoped_percent": 1.6}, "scattering_potential_for_holes_eV_ang3": 24.0}, "LAK, a meta-GGA made for gaps and bonding": {"k_mesh": "6×6×6, shifted off Γ", "spin": "It was run without spin.", "outcome": "Each dopant gives 1 free hole to the host's valence band, or 1.2×10²¹ cm⁻³.", "gap_change_eV": 0.103, "conduction_edge": {"shift_eV": 0.159, "weight_kept_percent": 97, "on_the_dopant_percent": 0.5}, "valence_edge": {"shift_eV": 0.055, "weight_kept_percent": 98, "on_the_dopant_percent": 0.5}, "free_holes": {"with_the_dopant": {"fermi_level_below_the_valence_edge_eV": 0.239, "fermi_level_below_the_conduction_edge_eV": 1.94, "absorption_edge's_rise_eV": 0.537, "optical_mass_in_electron_masses": 0.606, "unscreened_plasma_energy_eV": 1.67}, "undoped_in_a_uniform_background": {"gap_change_eV": 0.018, "fermi_level_below_the_valence_edge_eV": 0.256, "absorption_edge's_rise_eV": 0.47, "optical_mass_in_electron_masses": 0.575, "unscreened_plasma_energy_eV": 1.71}, "undoped_with_rigid_bands": {"fermi_level_below_the_valence_edge_eV": 0.258, "absorption_edge's_rise_eV": 0.454, "optical_mass_in_electron_masses": 0.569, "unscreened_plasma_energy_eV": 1.72, "states_at_the_fermi_level_per_eV_cm3": 7.5e+21}}, "band_at_the_fermi_surface": {"slope_over_the_undoped_band's": 0.94, "at_each_pair_of_k_points": [0.94, 0.93, 0.94, 0.94], "with_only_the_seven_nearest_put_down_to_the_array": 0.94, "with_the_array's_own_slowing": 0.92, "weight_kept_percent": 95, "on_the_dopant_percent": 0.7, "mostly_in_its_shell": "p", "on_the_replaced_atom_when_undoped_percent": 1.7}, "scattering_potential_for_holes_eV_ang3": 24.0}, "agreement": "The methods agree on the number of free carriers. At the undoped lattice the gap widens in HSE06, r²SCAN, TASK and LAK. Against the rigid bands', the optical mass changes by no more than 8% in HSE06, r²SCAN, TASK and LAK."}, "run_times": ["PBEsol relaxation of a doped cell in VASP, 6 runs (64 atoms): 165 to 510 s each on 8 vCPUs (AMD EPYC, Intel Xeon).", "r²SCAN relaxation of a doped cell in VASP, 2 runs (64 atoms): 698 to 2,737 s each on 32 vCPUs (AMD EPYC).", "r²SCAN relaxation of a doped cell in VASP (32 atoms): 522 s on 8 vCPUs (AMD EPYC).", "r²SCAN bands of the doped cell in VASP (32 atoms): 810 s on 16 vCPUs (AMD EPYC).", "r²SCAN stress of the doped cell in VASP (32 atoms): 634 s on 16 vCPUs (AMD EPYC).", "r²SCAN stress of the undoped cell in VASP (32 atoms): 750 s on 16 vCPUs (AMD EPYC).", "r²SCAN bands of the undoped cell in VASP (32 atoms): 555 s on 16 vCPUs (AMD EPYC).", "r²SCAN bands of the undoped cell with carriers in a uniform background in VASP (32 atoms): 738 s on 16 vCPUs (AMD EPYC).", "TASK bands of the doped cell in VASP (32 atoms): 700 s on 16 vCPUs (AMD EPYC).", "TASK bands of the undoped cell in VASP (32 atoms): 650 s on 16 vCPUs (AMD EPYC).", "TASK bands of the undoped cell with carriers in a uniform background in VASP (32 atoms): 577 s on 16 vCPUs (AMD EPYC).", "LAK bands of the doped cell in VASP (32 atoms): 761 s on 16 vCPUs (AMD EPYC).", "LAK bands of the undoped cell in VASP (32 atoms): 702 s on 16 vCPUs (AMD EPYC).", "LAK bands of the undoped cell with carriers in a uniform background in VASP (32 atoms): 712 s on 16 vCPUs (AMD EPYC).", "HSE06 bands of the doped cell in VASP (32 atoms): 1,541 s on 32 vCPUs (AMD EPYC).", "HSE06 bands of the undoped cell in VASP (32 atoms): 1,728 s on 32 vCPUs (AMD EPYC).", "HSE06 bands of the undoped cell with carriers in a uniform background in VASP (32 atoms): 1,681 s on 32 vCPUs (AMD EPYC)."]}